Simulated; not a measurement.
{"formula": "La7Bi3N2", "space_group": "I4/mmm", "property": "electric field gradients and quadrupole couplings", "method": {"name": "r²SCAN+rVV10", "program": "dft", "known_error": "In our tests on 74 crystals, 83 quadrupole couplings of various elements lay typically 10% from the measured ones, and within 25% four times in five, though small ones can be far off."}, "notes": ["The gradients are for atoms at rest. Vzz is the tensor's principal value of largest size. A coupling is the size of eQVzz/h, for the isotope's tabulated quadrupole moment Q (Stone, IAEA, INDC(NDS)-0833, 2021, and for Bi arXiv:2503.19488). A site's number counts its element's sites in the structure's order. The gradients are calculated with harder PAW data than usual, which can change the gradients at elements other than Bi by about a tenth.", "Spin–orbit coupling is left out, which can move the gradients at and beside Bi. In our tests it moved some heavy elements' by next to nothing, and Bi's in Bi₂Se₃ by over half.", "At La1, La2, La3 and N, a coarser mesh of k-points may change the gradient by up to a quarter, or by 0.04 × 10²¹ V/m² where it is small."], "caution": "Some of these results are doubtful; see the notes after them.", "values": {"sites": {"La1": {"Vzz_1e21_V_per_m2": -15.5, "asymmetry": 0.0, "isotope": "139La", "quadrupole_coupling_size_MHz": 77.1, "highest_NQR_line_MHz": 16.5}, "La2": {"Vzz_1e21_V_per_m2": -19.1, "asymmetry": 0.0, "isotope": "139La", "quadrupole_coupling_size_MHz": 94.9, "highest_NQR_line_MHz": 20.3}, "La3": {"Vzz_1e21_V_per_m2": -27.8, "asymmetry": 0.07, "isotope": "139La", "quadrupole_coupling_size_MHz": 138, "highest_NQR_line_MHz": 29.6}, "Bi1": {"Vzz_1e21_V_per_m2": -1.79, "asymmetry": 0.0, "Vzz_axis": "along c", "isotope": "209Bi", "quadrupole_coupling_size_MHz": 18.2, "highest_NQR_line_MHz": 3.04}, "Bi2": {"Vzz_1e21_V_per_m2": -12.1, "asymmetry": 0.0, "Vzz_axis": "along c (towards a neighbouring La)", "isotope": "209Bi", "quadrupole_coupling_size_MHz": 124, "highest_NQR_line_MHz": 20.6}, "N": {"Vzz_1e21_V_per_m2": 0.23, "asymmetry": 0.0, "isotope": "14N", "quadrupole_coupling_size_MHz": 0.112, "highest_NQR_line_MHz": 0.084}}}, "structure": {"cell": {"a": 5.045, "c": 26.928}, "sites": [["La", "2a", 0, 0, 0], ["La", "4e", 0, 0, 0.1911], ["La", "8g", 0, 0.5, 0.0898], ["Bi", "2b", 0, 0, 0.5], ["Bi", "4e", 0, 0, 0.3182], ["N", "4e", 0, 0, 0.1016]], "relaxed_in": "r²SCAN+rVV10", "starting_structure": "a calculated one from the Alexandria database"}, "ground_state": {"method": "r²SCAN+rVV10", "program": "dft", "energy_above_hull_meV_per_atom": 39, "magnetic_order": "none"}, "notes_on_the_results": {"notes": ["At Bi1, a coarser mesh of k-points changes the gradient by 16%.", "By Löwdin's projections, Bi1's p orbital along the axis of Vzz holds 1.21 electrons, and the two across it 1.20 each on average; Bi2's p orbital along the axis of Vzz holds 1.32 electrons, and the two across it 1.28 each on average. These counts move charge from anions to cations, so they compare only between sites with like neighbours, and to about 0.03 electron. In our tests an imbalance of under 0.2 electron followed the gradient poorly."]}, "run_times": {"this_property": ["r²SCAN+rVV10 single point with electric field gradients (12 atoms, 675 k-points, 800 eV cutoff): 30 s on 16 vCPUs (AMD EPYC).", "r²SCAN+rVV10 single point with electric field gradients (12 atoms, 256 k-points, 800 eV cutoff): 2.3 min on 4 vCPUs (Intel Xeon).", "r²SCAN+rVV10 single point (12 atoms, 256 k-points): 65 s on 4 vCPUs (Intel Xeon).", "Together these used 21 vCPU-minutes."]}}